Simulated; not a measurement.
{"formula": "Mg3SeS2", "space_group": "Immm", "property": "point defect", "of": {"defect": "interstitial Mg"}, "method": {"name": "HSE06 supercell at one k-point, with the atoms held where r²SCAN left them after a search in PBEsol, and corrected for its size", "program": "VASP 6.6.1, with our DFT code for the band gap and the permittivities, and pydefect 0.10.1 for the correction", "known_error": "This sort of defect wasn't checked systematically, but donors' levels deeper than 0.1 eV were 0.3 eV from measured ones on average, and anion vacancies' 0.5 eV."}, "notes": ["Charges from +2 to 0 were calculated, in a supercell of 54 atoms whose images lie 11.2 Å apart. There, at one mean-value k-point, away from Γ, VASP relaxed six defect structures with PBEsol, and then, with r²SCAN, the best at each charge that the defect held. A relaxation stops, often at its first step in the second functional, once it is predicted to gain under 4 meV more in the first or 8 meV in the second, and that gain is counted. One that runs out of steps may have up to 50 meV left. The size correction (after Kumagai and Oba) uses a static permittivity of 15.5 to 17.0 by axis.", "Only its likeliest places were calculated, so a lower one may have been missed. Only the nearest neighbours are listed, so longer bonds may be left out.", "The remaining notes are on the crystal's structure and ground state.", "The gap in r²SCAN is typically 20 to 30% too narrow, by our tests."], "caution": "Some of these results are doubtful; see the notes after them.", "structure": {"cell": {"a": 3.74, "b": 5.302, "c": 11.236}, "sites": [["Mg", "2a", 0, 0, 0], ["Mg", "4i", 0, 0, 0.3254], ["Se", "2d", 0.5, 0, 0.5], ["S", "4j", 0.5, 0, 0.1665]], "relaxed_in": "r²SCAN", "starting_structure": "a calculated one from the Alexandria database"}, "values": {"host_band_gap_eV": 3.22, "stable_charges": [2, 1, 0], "further_charges_may_be_stable": true, "transition_levels": [{"charges": "+2/+1", "above_valence_band_eV": 2.91, "below_conduction_band_eV": 0.32}, {"charges": "+1/0", "above_valence_band_eV": null, "below_conduction_band_eV": null}]}, "ground_state": {"method": "r²SCAN", "program": "our DFT code", "energy_above_hull_meV_per_atom": 15, "magnetic_order": "none"}, "notes_on_the_results": {"notes": ["VASP then ran HSE06 on three of the defect's structures and on the perfect cell, with the atoms held. Those are the states that were stable in r²SCAN or might become so, and the hybrid hasn't tested any other charge. The valence-band top is the perfect cell's highest level, moved by r²SCAN's step from its k-point to the true top, and the gap of 3.2 eV is HSE06's by our DFT code.", "As the Fermi level rises through the gap, the defect's charge goes from +2 to +1, then 0. (+2/+1) lies 2.91 eV above the valence-band top and 0.32 eV below the conduction-band bottom. (+1/0) isn't settled: at a charge of 0, a further electron may well be held like the one before it, but this method can't show by how much. It isn't known whether the defect can turn negative.", "Counting from the valence-band top, the study from r²SCAN's energies, in the same gap, has (+2/+1) at 2.90 eV; (+1/0) not settled.", "At a charge of +2, it has 2 S at 2.30 Å, 2 Se at 2.43 Å and 2 Mg at 2.76 Å. At a charge of +1, with one unpaired electron and 52% of the atoms' spin on two Mg, it has 2 S at 2.33 Å, 2 Se at 2.45 to 2.62 Å and 2 Mg at 2.58 to 2.81 Å, and one Mg atom has moved 0.8 Å away from it.", "These further numbers aren't settled. By HSE06's own states, at +2, +1 and 0, (+1/0) lies 0.37 eV inside the conduction band.", "HSE06 often makes so wide a gap too narrow, by a few tenths of an eV or, in the widest, by over 2 eV, so levels may lie further from one edge or both than is given, and one just inside the true gap may be missed."]}, "run_times": {"this_property": ["Our DFT code, r²SCAN single point (6 atoms, 72 k-points): 7 s on 4 vCPUs (AMD EPYC).", "Our DFT code, HSE06 single point with band energies (6 atoms, 72 k-points, bands at 1 k-point): 22 s on 16 vCPUs (AMD EPYC).", "Our DFT code, r²SCAN single point with band energies (6 atoms, 243 k-points, bands at 4 k-points): 10 s on 4 vCPUs (AMD EPYC).", "Our DFT code, r²SCAN DFPT Γ-point phonons, permittivity and Born charges with their ground state (6 atoms, 135 k-points, further k-points of its own for the field's response): 13 s on 16 vCPUs (AMD EPYC).", "pydefect, finite-size charge corrections, 8 runs: 2 to 3 s each on 4 vCPUs (Intel Xeon), summing to 17 s.", "Its runs, timed or not, include those on the perfect crystal, and the semilocal search for the defect's structures."]}}